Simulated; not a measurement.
{"formula": "Ag2CuZnF6", "space_group": "P2_1/c", "property": "infrared spectrum", "method": {"name": "r²SCAN, from the harmonic vibrations at Γ and the Born charges, with those charges from Berry phases, and with the electronic permittivity in HSE06", "program": "dft", "known_error": "In our tests of r²SCAN on 200 measured infrared and Raman lines of 41 crystals, half of the frequencies were within 1.6% and nine in ten within 7%, soft ones worst, but no intensity was compared with a measurement; none of those tests was on a magnet."}, "notes": ["In our tests HSE06's electronic permittivity was 5% below the measured one in MnO, and 7 to 25% below PBEsol+U's in four oxides.", "By symmetry, the optical modes are 12Ag + 12Bg, seen in Raman spectra alone; and 17Au + 16Bu, seen in infrared spectra alone.", "Only a few kinds of bond are examined in naming a mode's motion, so it may also stretch others.", "The magnetic order has less symmetry than the atoms, and the modes are averaged over its domains, so any splitting that it causes is left out.", "The lines are at their harmonic, transverse frequencies. Stability away from Γ wasn't calculated. Intensities are areas, averaged over directions and for a mole of the formula as it's written. A relative one has the largest as 100, and is null where symmetry forbids the line. Brackets give the direction of the field that is absorbed. Only the main shares of the kinetic energy are given.", "The remaining notes are on the crystal's structure and ground state.", "r²SCAN can choose the wrong magnetic order, or give one to a crystal that really has none."], "caution": "Some of these results are doubtful; see the notes after them.", "values": {"infrared_active_lines": 33, "strongest_line_cm-1": 464, "its_intensity_km_per_mol": 296, "total_intensity_km_per_mol": 2042, "highest_polar_longitudinal_frequency_cm-1": 531, "lines": [{"frequency_cm-1": 48, "symmetry": "Ag", "relative_intensity": null, "raman_active": true, "kinetic_energy": "Ag 68%, F 32%"}, {"frequency_cm-1": 54, "symmetry": "Au (∥ b)", "relative_intensity": 0, "raman_active": false, "kinetic_energy": "Ag 66%"}, {"frequency_cm-1": 57, "symmetry": "Bg", "relative_intensity": null, "raman_active": true, "kinetic_energy": "Ag 72%, F 28%"}, {"frequency_cm-1": 62, "symmetry": "Bu (⊥ b)", "relative_intensity": 0, "raman_active": false, "kinetic_energy": "Ag 82%"}, {"frequency_cm-1": 64, "symmetry": "Ag", "relative_intensity": null, "raman_active": true, "kinetic_energy": "F 67%, Ag 33%"}, {"frequency_cm-1": 67, "symmetry": "Au (∥ b)", "relative_intensity": 2, "raman_active": false, "kinetic_energy": "Ag 84%"}, {"frequency_cm-1": 72, "symmetry": "Bu (⊥ b)", "relative_intensity": 4, "raman_active": false, "kinetic_energy": "F 40%, Cu 28%, Zn 21%"}, {"frequency_cm-1": 73, "symmetry": "Bg", "relative_intensity": null, "raman_active": true, "kinetic_energy": "F 57%, Ag 43%"}, {"frequency_cm-1": 78, "symmetry": "Ag", "relative_intensity": null, "raman_active": true, "kinetic_energy": "Ag 94%"}, {"frequency_cm-1": 83, "symmetry": "Au (∥ b)", "relative_intensity": 0, "raman_active": false, "kinetic_energy": "F 31%, Ag 29%, Cu 21%"}, {"frequency_cm-1": 85, "symmetry": "Bg", "relative_intensity": null, "raman_active": true, "kinetic_energy": "Ag 80%, F 20%"}, {"frequency_cm-1": 91, "symmetry": "Ag", "relative_intensity": null, "raman_active": true, "kinetic_energy": "Ag 89%"}, {"frequency_cm-1": 92, "symmetry": "Bu (⊥ b)", "relative_intensity": 9, "raman_active": false, "kinetic_energy": "Ag 43%, F 25%, Zn 16%"}, {"frequency_cm-1": 93, "symmetry": "Bg", "relative_intensity": null, "raman_active": true, "kinetic_energy": "Ag 75%, F 25%"}, {"frequency_cm-1": 97, "symmetry": "Bg", "relative_intensity": null, "raman_active": true, "kinetic_energy": "F 88%"}, {"frequency_cm-1": 100, "symmetry": "Au (∥ b)", "relative_intensity": 5, "raman_active": false, "kinetic_energy": "Ag 52%, Cu 17%, Zn 17%"}, {"frequency_cm-1": 108, "symmetry": "Bu (⊥ b)", "relative_intensity": 11, "raman_active": false, "kinetic_energy": "Ag 45%, Zn 20%, F 19%"}, {"frequency_cm-1": 121, "symmetry": "Au (∥ b)", "relative_intensity": 0, "raman_active": false, "kinetic_energy": "Cu 70%, Zn 16%"}, {"frequency_cm-1": 128, "symmetry": "Ag", "relative_intensity": null, "raman_active": true, "kinetic_energy": "F 92%"}, {"frequency_cm-1": 135, "symmetry": "Au (∥ b)", "relative_intensity": 5, "raman_active": false, "kinetic_energy": "F 73%, Zn 23%"}, {"frequency_cm-1": 149, "symmetry": "Bu (⊥ b)", "relative_intensity": 9, "raman_active": false, "kinetic_energy": "F 71%, Cu 16%"}, {"frequency_cm-1": 151, "symmetry": "Au (∥ b)", "relative_intensity": 2, "raman_active": false, "kinetic_energy": "F 54%, Zn 34%"}, {"frequency_cm-1": 158, "symmetry": "Bu (⊥ b)", "relative_intensity": 31, "raman_active": false, "kinetic_energy": "F 47%, Cu 35%"}, {"frequency_cm-1": 162, "symmetry": "Au (∥ b)", "relative_intensity": 24, "raman_active": false, "kinetic_energy": "F 80%"}, {"frequency_cm-1": 164, "symmetry": "Ag", "relative_intensity": null, "raman_active": true, "kinetic_energy": "F 99%"}, {"frequency_cm-1": 180, "symmetry": "Bu (⊥ b)", "relative_intensity": 1, "raman_active": false, "kinetic_energy": "F 41%, Zn 33%, Cu 20%"}, {"frequency_cm-1": 183, "symmetry": "Bg", "relative_intensity": null, "raman_active": true, "kinetic_energy": "F 90%"}, {"frequency_cm-1": 187, "symmetry": "Bu (⊥ b)", "relative_intensity": 24, "raman_active": false, "kinetic_energy": "F 80%"}, {"frequency_cm-1": 188, "symmetry": "Au (∥ b)", "relative_intensity": 73, "raman_active": false, "kinetic_energy": "F 50%, Zn 41%"}, {"frequency_cm-1": 192, "symmetry": "Ag", "relative_intensity": null, "raman_active": true, "kinetic_energy": "F 96%"}, {"frequency_cm-1": 197, "symmetry": "Bg", "relative_intensity": null, "raman_active": true, "kinetic_energy": "F 97%"}, {"frequency_cm-1": 205, "symmetry": "Bu (⊥ b)", "relative_intensity": 89, "raman_active": false, "kinetic_energy": "F 60%, Zn 24%"}, {"frequency_cm-1": 207, "symmetry": "Au (∥ b)", "relative_intensity": 0, "raman_active": false, "kinetic_energy": "F 56%, Zn 22%"}, {"frequency_cm-1": 212, "symmetry": "Bu (⊥ b)", "relative_intensity": 44, "raman_active": false, "kinetic_energy": "Zn 40%, F 40%, Cu 15%"}, {"frequency_cm-1": 222, "symmetry": "Au (∥ b)", "relative_intensity": 10, "raman_active": false, "kinetic_energy": "F 86%"}, {"frequency_cm-1": 235, "symmetry": "Bu (⊥ b)", "relative_intensity": 18, "raman_active": false, "kinetic_energy": "F 72%"}, {"frequency_cm-1": 244, "symmetry": "Bg", "relative_intensity": null, "raman_active": true, "kinetic_energy": "F 96%"}, {"frequency_cm-1": 244, "symmetry": "Ag", "relative_intensity": null, "raman_active": true, "kinetic_energy": "F 97%"}, {"frequency_cm-1": 244, "symmetry": "Au (∥ b)", "relative_intensity": 4, "raman_active": false, "kinetic_energy": "Cu 41%, F 37%, Zn 20%"}, {"frequency_cm-1": 270, "symmetry": "Au (∥ b)", "relative_intensity": 0, "raman_active": false, "kinetic_energy": "F 54%, Cu 31%"}, {"frequency_cm-1": 271, "symmetry": "Bu (⊥ b)", "relative_intensity": 17, "raman_active": false, "kinetic_energy": "F 55%, Cu 26%, Zn 19%"}, {"frequency_cm-1": 278, "symmetry": "Ag", "relative_intensity": null, "raman_active": true, "kinetic_energy": "F 99%"}, {"frequency_cm-1": 283, "symmetry": "Bu (⊥ b)", "relative_intensity": 30, "raman_active": false, "kinetic_energy": "F 59%, Cu 29%"}, {"frequency_cm-1": 292, "symmetry": "Bg", "relative_intensity": null, "raman_active": true, "kinetic_energy": "F 100%", "motion": "stretches Zn–F"}, {"frequency_cm-1": 294, "symmetry": "Ag", "relative_intensity": null, "raman_active": true, "kinetic_energy": "F 100%", "motion": "stretches Cu–F and Zn–F"}, {"frequency_cm-1": 300, "symmetry": "Bg", "relative_intensity": null, "raman_active": true, "kinetic_energy": "F 100%"}, {"frequency_cm-1": 303, "symmetry": "Ag", "relative_intensity": null, "raman_active": true, "kinetic_energy": "F 100%", "motion": "stretches Cu–F and Zn–F"}, {"frequency_cm-1": 314, "symmetry": "Au (∥ b)", "relative_intensity": 8, "raman_active": false, "kinetic_energy": "F 77%"}, {"frequency_cm-1": 388, "symmetry": "Bg", "relative_intensity": null, "raman_active": true, "kinetic_energy": "F 99%", "motion": "stretches Zn–F and Cu–F"}, {"frequency_cm-1": 405, "symmetry": "Bu (⊥ b)", "relative_intensity": 66, "raman_active": false, "kinetic_energy": "F 77%, Zn 23%", "motion": "stretches Zn–F"}, {"frequency_cm-1": 408, "symmetry": "Au (∥ b)", "relative_intensity": 0, "raman_active": false, "kinetic_energy": "F 70%, Zn 29%", "motion": "stretches Zn–F"}, {"frequency_cm-1": 464, "symmetry": "Bu (⊥ b)", "relative_intensity": 4, "raman_active": false, "kinetic_energy": "F 78%, Cu 22%", "motion": "stretches Cu–F"}, {"frequency_cm-1": 464, "symmetry": "Au (∥ b)", "relative_intensity": 100, "raman_active": false, "kinetic_energy": "F 78%, Cu 21%", "motion": "stretches Cu–F"}, {"frequency_cm-1": 472, "symmetry": "Bu (⊥ b)", "relative_intensity": 91, "raman_active": false, "kinetic_energy": "F 79%, Cu 20%", "motion": "stretches Cu–F"}, {"frequency_cm-1": 472, "symmetry": "Au (∥ b)", "relative_intensity": 6, "raman_active": false, "kinetic_energy": "F 78%, Cu 21%", "motion": "stretches Cu–F"}, {"frequency_cm-1": 499, "symmetry": "Bg", "relative_intensity": null, "raman_active": true, "kinetic_energy": "F 100%", "motion": "stretches Cu–F and Zn–F"}, {"frequency_cm-1": 513, "symmetry": "Ag", "relative_intensity": null, "raman_active": true, "kinetic_energy": "F 100%", "motion": "stretches Cu–F and Zn–F"}]}, "structure": {"cell": {"a": 5.436, "b": 5.457, "c": 9.955, "beta": 122.6}, "sites": [["Ag", "4e", 0.241, 0.0339, 0.7496], ["Cu", "2a", 0, 0, 0], ["Zn", "2d", 0.5, 0, 0.5], ["F", "4e", 0.1559, 0.2097, 0.4646], ["F", "4e", 0.253, 0.6934, 0.4631], ["F", "4e", 0.3381, 0.0153, 0.2692]], "relaxed_in": "r²SCAN", "starting_structure": "a calculated one from the Alexandria database"}, "ground_state": {"method": "r²SCAN", "program": "dft", "energy_above_hull_meV_per_atom": 8, "magnetic_order": "antiferromagnetic"}, "notes_on_the_results": {"notes": ["The second strongest line, at 472 cm⁻¹, is 91% as strong as the strongest, so a small error could make them change places.", "The Born charges, as means over directions and each element's atoms, are 1.41 for Ag, 2.13 for Cu, 2.41 for Zn and −1.23 for F. A line's dipole needn't follow from the mean Born charges, since their principal values run from −1.68 to −0.93 for F.", "The remaining notes are on the crystal's structure and ground state.", "Without a U, the gap in r²SCAN of a compound with moments on an open d shell can be several times too narrow."]}, "run_times": {"this_property": ["r²SCAN finite-difference Γ-point phonons with their ground state (40 atoms, 45 k-points, spin-polarised): 2.7 h on 16 vCPUs (Intel Xeon).", "r²SCAN single point with Berry-phase polarisation, 61 runs (40 atoms, 5×5×5 k-mesh, spin-polarised): 95 s to 6.8 min each on 16 vCPUs, summing to 4.1 h.", "HSE06 single point (40 atoms, 16 k-points, spin-polarised): 6.3 min on 16 vCPUs (Intel Xeon).", "HSE06 DFPT permittivity and Born charges with their ground state (40 atoms, 16 k-points, further k-points of its own for the field's response, spin-polarised): 73 min on 32 vCPUs (Intel Xeon).", "Together these used 150 vCPU-hours."]}}